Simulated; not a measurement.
{"formula": "Sc4Pd2ZnGa", "space_group": "R-3m", "property": "optical response and colour of a metal", "method": {"name": "r²SCAN", "program": "dft", "known_error": "In our tests on 21 metals, its reflectance near 633 nm missed the measured one by 4 percentage points in the median, but by 19 to 28 in copper, TiN and AuAl₂, and in an earlier test by 38 in VN."}, "notes": ["The spectrum is that of independent particles, without local fields or spin–orbit coupling. The free electrons' damping isn't calculated, but taken as 0.1 eV. The transitions between bands are smeared by 0.1 eV, and their lifetimes, which would smooth peaks and dips, are left out.", "A reflectance is a flat surface's at normal incidence, and the colour is that of its mirror reflection in daylight. They and ε are means over polarisations. The film is free-standing and has that mean ε, and the sunlight is AM1.5G. The sphere is far smaller than the wavelength, and a value for a range is a mean over photon energy.", "The lowest plasmon is taken as the first energy at which ε₁ rises through zero with an ε₂ under 2, or under 5 if that zero is sharp. The strongest peak of energy loss can lie far higher. Over 8 eV ε₁ often grazes zero, so the plasmon can be many eV wide, and another zero could have counted. Its energy hasn't been tested against measurement."], "structure": {"cell": {"a": 4.693, "c": 23.018}, "sites": [["Sc", "6c", 0, 0, 0.1246], ["Sc", "6c", 0, 0, 0.3746], ["Pd", "6c", 0, 0, 0.2505], ["Zn", "3a", 0, 0, 0], ["Ga", "3b", 0, 0, 0.5]], "relaxed_in": "r²SCAN", "starting_structure": "a calculated one from the Alexandria database"}, "values": {"unscreened_plasma_energy_of_free_electrons_eV": 5.05, "polarisation_of_plasmon_and_onset": "none, as they are those of the mean ε", "lowest_plasmon_eV": 13.18, "interband_onset_eV": null, "reflectance_percent": {"450 nm": 35, "550 nm": 34, "633 nm": 38, "650 nm": 38}, "permittivity_at_633_nm": {"ε1": 0.33, "ε2": 8.0}, "interband_ε2": {"0.5 eV": 37, "0.75 eV": 12, "1 eV": 7.3, "1.25 eV": 7.5, "1.5 eV": 7.7, "2 eV": 7.8, "3 eV": 8.1, "5 eV": 11}, "colour_CIELAB": {"L*": 65, "a*": 4, "b*": 0, "C*": 4}, "sunlight_absorbed_by_an_opaque_piece_percent": 45, "daylight_through_a_10_nm_film_percent": 48, "width_of_hyperbolic_range_eV": 0.0, "absorption_of_a_small_sphere_in_water_um2_per_um3": {"400 to 700 nm": 21, "700 to 1350 nm": 12}, "mean_interband_ε2_from_800_to_2500_nm": 11}, "ground_state": {"method": "r²SCAN", "program": "dft", "energy_above_hull_meV_per_atom": 23, "magnetic_order": "none"}, "notes_on_the_results": {"notes": ["The free electrons' plasma energy is 5.05 eV (5.1 across c and 5.0 along c). The mean ε₁ first rises through zero at 1.92 eV, but with an ε₂ of 7.8 that is too damped to count as a plasmon. The lowest zero that is sharp, or has little loss, is the plasmon at 13.18 eV.", "Up to 8 eV, the mean ε₂ of the transitions between bands has a local peak of 13 at 4.2 eV. It is already over 1 at 0.3 eV, the lowest energy that is looked at, so no onset is given. A clear window, in which it stays under 1 just above the plasmon, is looked for only where the plasmon lies under 5 eV.", "Between 0.5 and 5 eV, a small sphere of it in water absorbs with its most prominent peak at 1.76 eV, where its cross-section for each volume is 24 μm² per μm³ and ε is −1.9 + 7.6i for the polarisation that absorbs most. By 5 eV that cross-section has risen further, to 43. The sphere's plasmon needs ε₁ near −3.5 and a small ε₂."]}, "run_times": {"this_property": ["r²SCAN single point with independent-particle optics (8 atoms, 500 k-points, 128 bands, k·p interpolation between the k-points): 78 s on 4 vCPUs (AMD EPYC)."]}}